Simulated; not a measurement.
{"formula": "Ba2InGa2", "space_group": "C2/c", "property": "electric field gradients and quadrupole couplings", "method": {"name": "r²SCAN", "program": "dft", "known_error": "In our tests on 74 crystals, 83 quadrupole couplings of various elements lay typically 10% from the measured ones, and within 25% four times in five, though small ones can be far off."}, "notes": ["The gradients are for atoms at rest. Vzz is the tensor's principal value of largest size. A coupling is the size of eQVzz/h, for the isotope's tabulated quadrupole moment Q (Stone, IAEA, INDC(NDS)-0833, 2021).", "Spin–orbit coupling is left out, which can move the gradients at and beside In. In our tests it moved some heavy elements' by next to nothing, and Bi's in Bi₂Se₃ by over half."], "caution": "Some of these results are doubtful; see the notes after them.", "structure": {"cell": {"a": 11.162, "b": 6.576, "c": 9.199, "beta": 107.92}, "sites": [["Ba", "8f", 0.1415, 0.1497, 0.1377], ["In", "4e", 0, 0.6171, 0.25], ["Ga", "8f", 0.1545, 0.3551, 0.4945]], "relaxed_in": "r²SCAN", "starting_structure": "a calculated one from the Alexandria database"}, "values": {"sites": {"Ba": {"Vzz_1e21_V_per_m2": 10.2, "asymmetry": 0.61, "isotope": "137Ba", "quadrupole_coupling_size_MHz": 58.2, "highest_NQR_line_MHz": 30.9}, "In": {"Vzz_1e21_V_per_m2": 8.41, "asymmetry": 0.38, "isotope": "115In", "quadrupole_coupling_size_MHz": 157, "highest_NQR_line_MHz": 25.9}, "Ga": {"Vzz_1e21_V_per_m2": -3.44, "asymmetry": 0.33, "Vzz_axis": "at 40° to its shortest bond (to Ga)", "isotope": "69Ga", "quadrupole_coupling_size_MHz": 14.2, "highest_NQR_line_MHz": 7.24}}}, "ground_state": {"method": "r²SCAN", "program": "dft", "energy_above_hull_meV_per_atom": 98, "magnetic_order": "none"}, "notes_on_the_results": {"notes": ["By Löwdin's projections, Ga's p orbital along the axis of Vzz holds 0.74 electrons, and the two across it 0.70 each on average. These counts move charge from anions to cations, so they compare only between sites with like neighbours, and to about 0.03 electron. In our tests an imbalance of under 0.2 electron followed the gradient poorly.", "At Ba and In, a coarser mesh of k-points may change the gradient by up to a quarter, or by 0.04 × 10²¹ V/m² where it is small."]}, "run_times": {"this_property": ["r²SCAN single point with electric field gradients, 2 runs (10 atoms): 21 s (576 k-points) and 43 s (1,280 k-points) on 16 vCPUs (AMD EPYC).", "r²SCAN single point (10 atoms, 288 k-points): 12 s on 16 vCPUs (AMD EPYC).", "Together these used 20 vCPU-minutes."]}}